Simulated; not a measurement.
{"material": "amorphous Si₃N₄", "defect": "Mg in place of Si", "method": "These results are calculated by density functional theory, in the hybrid HSE06 unless a key names another functional. The film is modelled by 6 periodic cells, with no surface, which were chosen from 32 for a low energy, a wide gap and few dangling bonds. First learned NEP potentials quenched them from the melt at about 20 K/ps and a chosen density, with springs against gas molecules, and the learned PET-MAD-S 1.6 annealed those. r²SCAN then aged each by keeping whichever of over 100 local disturbances lowered it, and r²SCAN+rVV10 relaxed it to zero stress. Plain r²SCAN then relaxed its atoms once more. Each site is a random Si atom of a cell. The film only relaxes about the defect, and isn't melted or annealed with it, so an impurity that was there during growth may be bonded otherwise. Our plane-wave PAW DFT code relaxed each charge at fixed volume and spin, first in r²SCAN (500 eV) from distorted starts and from the neighbouring charges' structures, and then in HSE06 (450 eV) from the best of those, at Γ. Spin–orbit coupling and zero-point motion are left out. Charged cells have Kumagai and Oba's correction, and vertical levels that of Gake et al., both in our own code, with the film's dielectric constants from perturbation theory in r²SCAN, at Γ in one to three of its cells.", "known_error": "In our tests, mostly on vacancies, H and main-group guests in oxides and nitrides, a site's thermodynamic level in HSE06 moved by 0.05 eV in VASP at the same structures (root mean square), by 0.2 in a cell four times as large, and by 0.2 with 60% more starts, which moved a mean of six sites by 0.1. Most hardly moved, and a few by 1 eV or more. Those starts moved HSE06's vertical levels by 0.4 eV, and formation energies in both HSE06 and r²SCAN by 0.2, apart from two sites in Si₃N₄. Where we compared them, HSE06's gaps of such cells lay from about 1.5 eV under measured ones (SiO₂ and AlN) to about 1 over (Nb₂O₅), so whether a level near an edge is in a real film's gap isn't settled.", "check_against_measurements": "We found no measured level of an identified defect in an amorphous nitride. In HSE06, eleven vertical levels in amorphous oxides were 0.9 eV from measured absorption, photoemission and detrapping energies (root mean square), which misses our bar of 0.6, though an absorption also has the attraction that these leave out. The error in a change was 1.2 eV, against 2.1 for predicting none. HSE06's thermodynamic levels in two silicate glasses failed against redox potentials in melts: under 80% of pairs were in order, and changes were worse than predicting none. A melt compensates each charge and these cells don't, and the errors follow the defect's charge, by about 1 eV for each unit.", "definitions": "A level is the Fermi level at which two relaxed charges are equal in energy, whatever barrier lies between them. A vertical level keeps the atoms of its first charge, and has no attraction between electron and hole. Each method's edges are its own highest filled and lowest empty levels of the same cell with nothing added. They can be tail states, and they and the film's own traps can lie on the miscoordinated atoms that a fast quench leaves. U is the level at which a charge gains an electron less that at which it loses one. It is given only at sites where every carrier is on or beside the defect, and the spin on the Mg changes in both steps with no bond between anions made or broken, so its mean needn't be the difference of the mean levels. A carrier counts as spread if under about half of it lies in a sphere of 15 atoms' volume. So small a cell can't hold a shallow, hydrogen-like state. A state with no unpaired electron is spin-restricted. Each method has its own state of each charge, which is the lowest that it found, except that one with a spread carrier has to be 0.7 eV lower to count, and one with a carrier trapped elsewhere 0.5 eV. Charges that weren't tried can be lower, as the film itself can trap further carriers. A bond is any contact within 0.45 Å of the covalent radii's sum that no third atom bridges at over 80°. Formation energies have the Fermi level at the method's own valence edge, and exchange atoms with hcp Mg and Si. They leave out what the glass itself gained, where undoing the defect shows a gain. If the Mg held all the change, its formal valence would be the charge plus 4. An atom's spin or share is that in its Voronoi cell.", "charges_tried": ["0", "−1", "−2"], "site": "4 of 6", "place_angstrom": [5.34, 6.65, 0.23], "bonds_of_the_Si_that_was_there_in_r2scan": "N at 1.73, N at 1.76, N at 1.77, N at 1.81 Å", "the_host_cells_atoms_by_number_of_bonds_in_r2scan": {"N": {"2": 3, "3": 56, "4": 5}, "Si": {"4": 46, "5": 2}}, "structure_before_relaxing_made_from_the_r2scan_host": {"lattice_angstrom": [[10.895, -0.11, -0.23], [-0.111, 10.593, 0.037], [-0.231, 0.037, 10.568]], "positions_angstrom": {"N1": [8.18, 4.23, 0.93], "N2": [6.52, 0.1, 9.46], "N3": [7.82, 9.2, 4.79], "N4": [3.16, 2.53, 0.58], "N5": [0.16, 4.86, 8.09], "N6": [5.73, 0.32, 6.84], "N7": [5.23, 3.56, 2.25], "N8": [5.9, 0.13, 4.06], "N9": [1.57, 10.33, 7.78], "N10": [7.11, 6.58, 0.59], "N11": [5.29, 4.15, 7.15], "N12": [2.09, 9.65, 10.44], "N13": [7.27, 9.54, 2.02], "N14": [4.32, 7.58, 6.56], "N15": [3.23, 3.65, 5.17], "N16": [2.48, 4.24, 2.72], "N17": [7.47, 2.34, 8.16], "N18": [1.25, 0.19, 2.22], "N19": [9.86, 2.35, 6.88], "N20": [9.54, 6.27, 9.98], "N21": [8.59, 1.46, 0.4], "N22": [4.88, 6.47, 9.06], "N23": [1.02, 7.09, 6.51], "N24": [9.58, 3.28, 4.01], "N25": [4.81, 5.26, 4.49], "N26": [6.9, 1.74, 2.34], "N27": [1.92, 1.7, 6.45], "N28": [6.91, 8.38, 7.76], "N29": [8.71, 10.39, 7.96], "N30": [4.51, 9.2, 8.72], "N31": [4.66, 8.19, 0.63], "N32": [4.71, 6.1, 1.79], "N33": [8.92, 7.16, 2.11], "N34": [7.29, 5.13, 8.63], "N35": [2.18, 9.92, 4.8], "N36": [9.76, 3.53, 9.56], "N37": [10.87, 2.75, 1.55], "N38": [7.17, 5.26, 3.31], "N39": [8.37, 8.78, 10.25], "N40": [5.85, 2.62, 10.38], "N41": [7.79, 4.11, 5.99], "N42": [1.22, 1.8, 4.05], "N43": [1.27, 2.48, 8.97], "N44": [5.33, 8.03, 3.6], "N45": [9.33, 7.93, 6.5], "N46": [3.6, 4.05, 9.38], "N47": [-0.28, 8.82, 8.97], "N48": [2.66, 8.55, 2.48], "N49": [1.31, 4.8, 0.21], "N50": [10.42, 10.21, 5.78], "N51": [2.99, 6.85, 4.39], "N52": [9.47, 0.51, 3.03], "N53": [5.72, 2.46, 4.88], "N54": [2.82, 5.52, 7.28], "N55": [0.02, 5.5, 2.73], "N56": [2.38, 7.81, 8.79], "N57": [3.78, 1.49, 3.0], "N58": [8.13, 1.24, 5.53], "N59": [3.88, 1.31, 8.79], "N60": [9.49, 5.95, 4.81], "N61": [0.95, 4.51, 5.32], "N62": [0.29, 7.95, 4.06], "N63": [0.25, 8.2, 1.18], "N64": [6.75, 6.78, 5.57], "Si65": [7.53, 9.54, 8.91], "Si66": [2.08, 3.61, 10.06], "Si67": [6.29, 0.96, 5.51], "Si68": [5.5, 5.11, 2.94], "Si69": [5.27, 7.87, 7.98], "Si70": [10.62, 7.15, 2.35], "Si71": [8.03, 5.71, 1.96], "Si72": [4.94, 7.01, 5.02], "Si73": [1.35, 0.1, 6.06], "Si74": [7.65, 8.09, 6.18], "Si75": [7.79, 5.53, 4.99], "Si76": [4.2, 5.05, 8.19], "Si77": [5.13, 0.16, 8.33], "Si78": [10.46, 7.28, 5.35], "Si79": [6.63, 3.06, 1.33], "Si80": [-0.21, 3.17, 8.38], "Si81": [4.85, 3.74, 5.55], "Si82": [8.1, 0.59, 1.91], "Si83": [1.75, 2.88, 5.28], "Si84": [2.38, 0.58, 3.5], "Si85": [2.02, 8.28, 4.08], "Si86": [7.11, 1.65, 9.69], "Si87": [3.44, 8.7, 9.91], "Si88": [10.62, 5.05, 9.49], "Si89": [6.99, 3.97, 7.55], "Si90": [8.9, 2.9, 5.45], "Si91": [9.89, 9.35, 7.28], "Si92": [9.53, 2.9, 0.5], "Si93": [7.93, 5.56, 10.0], "Si94": [7.91, 8.21, 1.15], "Si95": [9.12, -0.08, 4.68], "Si96": [0.98, 4.37, 1.87], "Si97": [1.35, 9.15, 8.96], "Si98": [4.19, 7.75, 2.26], "Si99": [2.68, 7.22, 7.19], "Si100": [3.54, 2.98, 2.14], "Si101": [11.0, 1.32, 2.58], "Si102": [2.93, 5.1, 4.26], "Si103": [5.48, 1.63, 3.37], "Si104": [6.51, 9.3, 3.63], "Si105": [1.56, 9.36, 1.39], "Si106": [1.18, 5.39, 6.84], "Si107": [2.27, 1.35, 8.1], "Si108": [10.42, 4.69, 4.07], "Si109": [8.53, 1.32, 7.27], "Si110": [9.9, 7.98, 10.1], "Si111": [4.21, 2.55, 9.93], "Mg112": [5.34, 6.65, 0.23]}}, "gap_in_hse06_ev": 4.14, "gap_in_r2scan_ev": 3.26, "levels": [{"charges": "0/−1", "above_valence_edge_in_hse06_ev": 1.45, "below_conduction_edge_in_hse06_ev": 2.69, "above_valence_edge_in_r2scan_ev": 0.61, "notes_on_hse06": ["Here the spin changes on the atoms beside the Mg, and hardly on the Mg itself."]}, {"charges": "−1/−2", "above_valence_edge_in_hse06_ev": 1.44, "below_conduction_edge_in_hse06_ev": 2.7, "above_valence_edge_in_r2scan_ev": 0.91, "notes_on_hse06": ["Here the spin changes on the atoms beside the Mg, and hardly on the Mg itself."]}, {"charges": "0/−2", "above_valence_edge_in_hse06_ev": 1.45, "below_conduction_edge_in_hse06_ev": 2.69, "above_valence_edge_in_r2scan_ev": 0.76}], "vertical_levels": [{"from_charge": "−1", "to_charge": "−2", "above_valence_edge_in_hse06_ev": 2.54, "below_conduction_edge_in_hse06_ev": 1.6}], "states_in_hse06": [{"charge": "0", "unpaired_electrons": 0, "carriers": "on or beside the defect", "lowest_of_the_charges_tried_at_fermi_levels": "below 1.45 eV", "formation_energy_in_r2scan_ev": 1.62, "bonds_of_the_added_Mg": "N at 2.03, N at 2.03, N at 2.13, N at 2.19 Å", "new_bonds_between_anions": ["N22–N34 at 1.53 Å"], "other_minima": [{"uncorrected_energy_over_this_in_hse06_ev": 0.77, "unpaired_electrons": 2, "carriers": "some trapped elsewhere in the film"}], "unpaired_electrons_tried_in_either_method": [0, 2], "starts": {"HSE06": 3, "r²SCAN": 15}, "largest_force_ev_per_angstrom": 0.028, "relaxed_positions_of_atoms_that_moved_over_0.15_angstrom": {"N11": [5.22, 3.92, 7.12], "N20": [9.41, 6.25, 9.89], "N22": [5.45, 6.13, 8.64], "N32": [4.42, 6.04, 2.1], "N34": [6.75, 5.32, 8.71], "N61": [0.82, 4.4, 5.44], "Si69": [5.41, 7.85, 7.87], "Si76": [4.2, 4.92, 8.05], "Si93": [7.77, 5.63, 10.07], "Si102": [3.09, 5.17, 4.09], "Mg112": [5.07, 6.22, 0.18]}}, {"charge": "−1", "unpaired_electrons": 1, "carriers": "on or beside the defect", "formation_energy_in_r2scan_ev": 2.23, "correction_included_in_hse06_ev": 0.21, "bonds_of_the_added_Mg": "N at 2.02, N at 2.04, N at 2.05, N at 2.10 Å", "atoms_with_most_spin": [{"atom": "N22", "spin": 0.52, "from_the_added_atom_angstrom": 2.0, "bonds": "Si at 1.74, Si at 1.75, Mg at 2.04 Å"}, {"atom": "N34", "spin": 0.35, "from_the_added_atom_angstrom": 3.2, "bonds": "Si at 1.62, Si at 1.67 Å"}], "other_minima": [{"uncorrected_energy_over_this_in_hse06_ev": 0.55, "unpaired_electrons": 1}], "unpaired_electrons_tried_in_either_method": [1], "starts": {"HSE06": 3, "r²SCAN": 10}, "largest_force_ev_per_angstrom": 0.025, "relaxed_positions_of_atoms_that_moved_over_0.15_angstrom": {"N11": [5.26, 4.0, 7.13], "N14": [4.26, 7.72, 6.46], "N22": [5.05, 6.39, 8.67], "N32": [4.47, 6.07, 2.03], "N34": [7.06, 5.1, 8.74], "N61": [0.84, 4.42, 5.42], "Si102": [3.05, 5.14, 4.14], "Mg112": [5.14, 6.3, 0.14]}}, {"charge": "−2", "unpaired_electrons": 0, "lowest_of_the_charges_tried_at_fermi_levels": "above 1.45 eV", "formation_energy_in_r2scan_ev": 3.14, "correction_included_in_hse06_ev": 0.83, "bonds_of_the_added_Mg": "N at 1.98, N at 2.03, N at 2.06, N at 2.09 Å", "unpaired_electrons_tried_in_either_method": [0], "starts": {"HSE06": 2, "r²SCAN": 8}, "largest_force_ev_per_angstrom": 0.039, "relaxed_positions_of_atoms_that_moved_over_0.15_angstrom": {"N14": [4.25, 7.74, 6.43], "N22": [4.89, 6.49, 8.69], "N32": [4.49, 6.08, 2.0], "N61": [0.84, 4.42, 5.41], "Si102": [3.05, 5.13, 4.15], "Mg112": [5.17, 6.34, 0.11]}}]}